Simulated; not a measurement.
{"formula": "PbNi2F6", "space_group": "P-31m", "property": "Bader charges", "method": {"name": "r²SCAN+U (U = 2.4 eV on Ni), with Bader's analysis of the density", "program": "our DFT code", "known_error": "In our tests on over 100 crystals, our DFT code's and VASP's mean charges of an element differed by 0.01 e in the median, and by about 0.3 e at most, in perchlorates, where our DFT code's match a calculation with all the electrons."}, "notes": ["A Bader charge is not an oxidation state: in a salt it's usually smaller, and in an alloy it also counts how the atoms share the space.", "Our own script averages the atoms' charges, and gives any maximum of the density on a bond between two like atoms of a non-metal or metalloid to those atoms.", "The values leave out spin–orbit coupling.", "The remaining notes are on the crystal's structure and ground state.", "In our tests on five chlorides and bromides, the gap in r²SCAN with a U was up to 1.5 eV too narrow. We have tested no fluoride, whose gap may be several eV too narrow.", "With spin–orbit coupling a gap in r²SCAN+U is usually too narrow, so it needn't be nearer the real one than the gap without.", "r²SCAN+U can choose the wrong magnetic order, or give one to a crystal that really has none."], "caution": "The crystal's structure or ground state is in some doubt; see the notes after the results.", "values": {"mean_charges_e": {"Pb": 1.67, "Ni": 1.49, "F": -0.77}, "mean_basin_volumes_Å3": {"Pb": 22.2, "Ni": 8.8, "F": 14.5}}, "structure": {"cell": {"a": 5.276, "c": 5.284}, "sites": [["Pb", "1a", 0, 0, 0], ["Ni", "2d", "1/3", "2/3", 0.5], ["F", "6k", 0.3665, 0, 0.2907]], "relaxed_in": "r²SCAN+U (U = 2.4 eV on Ni)", "starting_structure": "a calculated one from the Alexandria database"}, "ground_state": {"method": "r²SCAN+U", "program": "our DFT code", "energy_above_hull_meV_per_atom": 16, "magnetic_order": "antiferromagnetic", "kind_of_order_is_decided_in_this_method": false}, "notes_on_the_results": {"notes": ["The remaining notes are on the crystal's structure and ground state.", "The magnetic order is undecided, since the lowest states are too close to rank with confidence.", "The gap depends on the order: in r²SCAN+U and on the same k-points, another state, with a net moment of 4.0 μB per formula unit, has a gap that is 0.18 eV narrower."]}, "run_times": {"this_property": ["Our DFT code, r²SCAN+U single point with Bader charges (18 atoms, 196 k-points, spin-polarised): 24 s on 16 vCPUs (Intel Xeon)."]}}